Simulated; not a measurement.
{"formula": "Sr3As4", "space_group": "Fdd2", "property": "surface energy and band edges", "of": {"face": "(1 0 1)", "terminations": ["As, with As at 0.11 Å and Sr at 0.48 Å beneath it as cut", "As, with As at 0.11 Å and 2 Sr at 0.44 Å beneath it as cut"]}, "method": {"name": "r²SCAN+rVV10 on a slab, with HSE06 for the band edges that are marked so", "program": "dft", "known_error": "We haven't tested such a face's values against measurement."}, "notes": ["The surface stress is rough: in our test on one face of a metal, it went from 0.8 to 1.9 N/m with the mesh and the thickness.", "The cut breaks 16.8 Sr–As (3.14 to 3.30 Å) and 1.4 As–As (2.47 Å) bonds per nm², for the two new faces together.", "The slab's two sides differ, so its energy and stress are their means, and any pair of numbers is in the order of the terminations.", "The slab is bare and stoichiometric. A learned potential (PET-OMat) chose its cut and starting positions, from which r²SCAN+rVV10 relaxed it, with its middle held. A reconstruction may have been missed."], "caution": "Some of these results are doubtful; see the notes after them.", "values": {"mean_surface_energy_J_per_m2": 0.78, "ionisation_energy_eV": null, "electron_affinity_eV": null, "mean_tensile_surface_stress_averaged_over_directions_N_per_m": 0.5, "outer_atoms_move_out_from_slab_middle_A": [{"As": 0.11}, {"As": -0.07}]}, "structure": {"cell": {"a": 14.845, "b": 17.854, "c": 5.975}, "sites": [["Sr", "8a", 0, 0, 0], ["Sr", "16b", 0.002, 0.1672, 0.4745], ["As", "16b", 0.0859, 0.3299, 0.4811], ["As", "16b", 0.0859, 0.4978, 0.001]], "relaxed_in": "r²SCAN+rVV10", "starting_structure": "a measured one from the Crystallography Open Database", "slab": {"atoms": 84, "thickness_A": 16.6, "surface_cell": {"a": 8.0, "b": 17.85, "gamma": 90.0}}}, "ground_state": {"method": "r²SCAN+rVV10", "program": "dft", "energy_above_hull_meV_per_atom": 0, "magnetic_order": "none"}, "notes_on_the_results": {"notes": ["Once relaxed, the slab seems to have an electric field inside, which tilts its levels from one face to the other. So its levels are unreliable, and aren't given as values.", "The slab has no gap, because its faces have states of their own or charge passes between them. Moments or a larger reconstruction could open a gap and lower the energy.", "Another cut of this face, which the learned potential puts about as low or lower, wasn't calculated to the end or failed a check.", "The remaining notes are on the crystal's structure and ground state.", "At its size, the gap in r²SCAN+rVV10 is typically 20 to 40% too narrow, by our tests, and can be under half the real one."]}, "run_times": {"this_property": ["The learned potential PET-OMat, first guess at the structure, which DFT may not use (14 atoms): 7 s on 4 vCPUs (AMD EPYC).", "The learned potential PET-OMat, screening and relaxations of candidate slabs, 3 runs (at most 128 atoms): from 33 s (1 face) to 3.4 min (16 faces) on 16 vCPUs, summing to 6.0 min.", "r²SCAN+rVV10 relaxation in a fixed cell, 7 runs (cell with vacuum): from 43 s (28 atoms, 12 k-points, 5 steps) to 5.4 min (84 atoms, 15 k-points, 5 steps) on 16 vCPUs (AMD EPYC), summing to 14 min.", "r²SCAN+rVV10 single point, 13 runs: from 18 s (14 atoms, 104 k-points) to 5.8 min (84 atoms, 28 k-points, cell with vacuum) on 16 vCPUs (AMD EPYC), summing to 31 min.", "r²SCAN+rVV10 single point, 4 runs: from 35 s (14 atoms, 75 k-points) to 58 s (14 atoms, 80 k-points) on 4 vCPUs (AMD EPYC), summing to 3.1 min.", "r²SCAN+rVV10 single point with band energies, 2 runs (42 atoms, cell with vacuum): 2.0 min (15 k-points, bands at 22 k-points) and 2.5 min (20 k-points, bands at 29 k-points) on 16 vCPUs (AMD EPYC).", "r²SCAN+rVV10 single point with band energies, 2 runs (14 atoms, bands at 1 k-point): 26 s (45 k-points) and 34 s (75 k-points) on 4 vCPUs (AMD EPYC).", "HSE06 single point with band energies (14 atoms, 45 k-points, bands at 3 k-points): 1.8 min on 16 vCPUs (AMD EPYC).", "HSE06 single point, 2 runs (28 atoms, 6 k-points, cell with vacuum): 7.6 to 12 min each on 16 vCPUs (AMD EPYC).", "HSE06 single point (56 atoms, 6 k-points, cell with vacuum): 93 min on 32 vCPUs (AMD EPYC).", "Together these used 70 vCPU-hours.", "These runs were for 4 cuts of its faces together."]}}